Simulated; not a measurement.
{"material": "Li2CuSn", "space_group": "F-43m (216)", "method": "Plane-wave PAW DFT in our DFT code, on a perfect, fully ordered crystal, which may really be disordered, or stable only at another pressure or temperature. The main method, r²SCAN, relaxed it at 0 K within its space group, and searched its primitive cell for a lower electronic or magnetic state. Its Fermi surface is in r²SCAN, PBEsol, LAK (the meta-GGA of Lebeda, Aschebrock and Kümmel), HSE06 and r²SCAN with spin–orbit coupling, all from that structure and any moments, with no further search. Spin–orbit coupling is left out unless it's named. The interpolated bands were cut into sheets at a row of energies, for a thermal mean at 295 K, and Chambers's formula was summed over the electrons' semiclassical orbits on them, without magnetic breakdown. Except in any section on phonons, the scattering isn't calculated. Every state is assumed to have either the same mean free path λ or the same relaxation time, whose size then cancels from the weak-field Hall coefficient.", "definitions": "The Hall tensor R is that of E = (R B) × J, and is negative for electrons. Its mean is a third of its trace. The Hall density is 1/|eR|, from that mean, and counts the carriers only for a single round pocket. ρλ is the resistivity times an equal path, and its mean is that of the mean conductivity. The Hall mobility is the size of the mean R over the mean resistivity, so in an anisotropic metal it mixes directions. It's left out where the anisotropy is extreme, or puts it above the mobility for every choice of axes. The ballistic conductance is per area of the named plane. x lies along a, y in the plane of a and b, and z at right angles to both.", "tests": "Our tests, as shares of a Hall tensor's largest component (or of 0.5e-10 m³/C, if that is more), for assumed scattering: in the main method, finer meshes and sheets moved about 4,000 metals' tensors at 0 K by a median 0.3%, about one in 100 by over 10%, and the worst by 56%. Our own sum over the triangles stands in for the orbits where the usual sheets failed, where ρλ differs over tenfold between directions, or where the tensors at 0 and 295 K lie very far apart. In PBEsol, VASP with BoltzTraP2 repeated 131 cells of up to 8 atoms within a median 2.5% for equal paths and 5% for equal times, though a tenth were over about 20% off, and the worst 73%. The finer settings moved the mean transverse magnetoresistance at 100 T nm by a median 0.3% of itself and up to 20%, where it's over 0.001%. HSE06's k-mesh is twice as coarse as the others', and neither it nor the phonons' meshes were tested.", "lab_check": "Our Hall coefficients missed their lab check, which was fixed beforehand for equal paths. In 15 nonmagnetic compounds at room temperature, two of them silicides and none an aluminide, the main method's differed from the measured ones by a median 59%, with one sign wrong, and 5 of 14 elements' signs were wrong too. For equal times the compounds' differed by 57%, with no sign wrong. With the phonons' own scattering they differed by 39%, with no sign wrong, in the 14 that gave a value. Most of the measurements are of films or were read off figures, and three doubtful ones were left out. Other studies of three of our worst misses, which we looked for only afterwards, differ from those used by up to tenfold and lie nearer to ours, so these figures may overstate our errors up to twofold.", "series": ["Crystals in F-43m with 1+1 Li, 1 Sn and 1 X in the primitive cell: Hall coefficients"], "with_the_phonons'_scattering": {"method": "The linearised Boltzmann equation was solved at 295 K, at each functional's own 0 K lattice and without spin–orbit coupling, with harmonic phonons and their couplings from density-functional perturbation theory. It leaves out thermal expansion, anharmonicity, defects and all other scattering. The mean free path is ρλ over the resistivity, averaged over three axes.", "by_method": {"r²SCAN": {"Hall_coefficient_1e-10_m3_C": 2.01, "resistivity_uohm_cm": 7.33, "mean_free_path_nm": 15.2, "Hall_mobility_cm2_V_s": 27.0, "cell_lengths_A": [6.258, 6.258, 6.258]}, "PBEsol": {"Hall_coefficient_1e-10_m3_C": 1.99, "resistivity_uohm_cm": 6.93, "mean_free_path_nm": 15.8, "Hall_mobility_cm2_V_s": 29.0, "cell_lengths_A": [6.211, 6.211, 6.211]}, "RPBE": {"Hall_coefficient_1e-10_m3_C": 2.24, "resistivity_uohm_cm": 8.52, "mean_free_path_nm": 13.6, "Hall_mobility_cm2_V_s": 26.0, "cell_lengths_A": [6.393, 6.393, 6.393]}}, "the_resistivity's_lab_check": "This method missed its lab check. At room temperature the main method differed from the measured phonon-limited resistivities of 10 compounds by a factor of 1.6 on average (7 too low). Studies of one compound can differ by 70%. It differed from 16 less certain values, most of which include defects' resistance, by a factor of 1.9 on average (15 too low)."}, "Hall_coefficient_at_295_K_for_assumed_scattering_1e-10_m3_C": {"r²SCAN": {"equal_mean_free_paths": 2.15, "equal_relaxation_times": 1.84}, "PBEsol": {"equal_mean_free_paths": 2.11, "equal_relaxation_times": 1.86}, "LAK": {"equal_mean_free_paths": 2.19, "equal_relaxation_times": 1.79}, "HSE06": {"equal_mean_free_paths": 2.16, "equal_relaxation_times": 1.8}, "r²SCAN with spin–orbit coupling": {"equal_mean_free_paths": 2.19, "equal_relaxation_times": 1.79}}, "its_mean_for_equal_paths": {"sign": "All 5 methods with a value have it positive, though they share that assumption.", "range_across_methods_1e-10_m3_C": 0.08, "as_percent_of_their_mean_size": 3.7}, "from_that_mean": {"r²SCAN": {"sign": "as of holes", "Hall_density_1e22_per_cm3": 2.91, "Hall_density_per_atom": 0.445, "Hall_mobility_for_each_nm_of_path_cm2_V_s": 1.93}, "PBEsol": {"sign": "as of holes", "Hall_density_1e22_per_cm3": 2.95, "Hall_density_per_atom": 0.452, "Hall_mobility_for_each_nm_of_path_cm2_V_s": 1.9}, "LAK": {"sign": "as of holes", "Hall_density_1e22_per_cm3": 2.85, "Hall_density_per_atom": 0.437, "Hall_mobility_for_each_nm_of_path_cm2_V_s": 1.96}, "HSE06": {"sign": "as of holes", "Hall_density_1e22_per_cm3": 2.89, "Hall_density_per_atom": 0.443, "Hall_mobility_for_each_nm_of_path_cm2_V_s": 1.93}, "r²SCAN with spin–orbit coupling": {"sign": "as of holes", "Hall_density_1e22_per_cm3": 2.85, "Hall_density_per_atom": 0.436, "Hall_mobility_for_each_nm_of_path_cm2_V_s": 1.94}}, "by_band_in_r²SCAN_for_equal_paths": {"about": "The bands near the Fermi level, upwards in energy, but for those with next to no part. Two that a screw axis sticks together on a face of the zone count as one.", "bands": [{"percent_of_the_conductivity": 8.5, "part_of_the_mean_Hall_coefficient_1e-10_m3_C": 0.508}, {"percent_of_the_conductivity": 38.2, "part_of_the_mean_Hall_coefficient_1e-10_m3_C": 1.29}, {"percent_of_the_conductivity": 53.3, "part_of_the_mean_Hall_coefficient_1e-10_m3_C": 0.348}]}, "magnetoresistance": {"about": "The rise of the resistivity in a field, in % and to no finer than 0.001, for equal paths. It depends only on the field times the path. A mean is over fields and currents along x, y and z. These values have no lab check.", "transverse_mean": {"r²SCAN": {"100 T nm": 0.58, "1000 T nm": 20.0}, "PBEsol": {"100 T nm": 0.58, "1000 T nm": 21.0}, "LAK": {"100 T nm": 0.55, "1000 T nm": 20.0}, "HSE06": {"100 T nm": 0.56, "1000 T nm": 20.0}, "r²SCAN with spin–orbit coupling": {"100 T nm": 0.48, "1000 T nm": 20.0}}, "longitudinal_mean": {"r²SCAN": {"100 T nm": 0.49, "1000 T nm": 16.0}, "PBEsol": {"100 T nm": 0.5, "1000 T nm": 16.0}, "LAK": {"100 T nm": 0.44, "1000 T nm": 16.0}, "HSE06": {"100 T nm": 0.46, "1000 T nm": 16.0}, "r²SCAN with spin–orbit coupling": {"100 T nm": 0.41, "1000 T nm": 16.0}}}, "Fermi_surface": {"r²SCAN": {"rho_lambda_1e-16_ohm_m2": 11.1, "mean_speed_1e5_m_s": 10.6, "ballistic_conductance_1e15_S_m2": {"(001)": 0.667, "(110)": 0.667, "(111)": 0.685}}, "PBEsol": {"rho_lambda_1e-16_ohm_m2": 11.1, "mean_speed_1e5_m_s": 10.2, "ballistic_conductance_1e15_S_m2": {"(001)": 0.67, "(110)": 0.669, "(111)": 0.685}}, "LAK": {"rho_lambda_1e-16_ohm_m2": 11.2, "mean_speed_1e5_m_s": 10.8, "ballistic_conductance_1e15_S_m2": {"(001)": 0.663, "(110)": 0.666, "(111)": 0.685}}, "HSE06": {"rho_lambda_1e-16_ohm_m2": 11.1, "mean_speed_1e5_m_s": 11.9, "ballistic_conductance_1e15_S_m2": {"(001)": 0.665, "(110)": 0.667, "(111)": 0.685}}, "r²SCAN with spin–orbit coupling": {"rho_lambda_1e-16_ohm_m2": 11.3, "mean_speed_1e5_m_s": 10.4, "ballistic_conductance_1e15_S_m2": {"(001)": 0.657, "(110)": 0.659, "(111)": 0.678}}}, "at_0_K": {"Hall_coefficient_1e-10_m3_C": {"r²SCAN": {"equal_mean_free_paths": 2.14, "equal_relaxation_times": 1.84}}, "largest_change_of_a_component_with_finer_meshes_and_sheets_in_r²SCAN": {"equal_mean_free_paths": {"1e-10_m3_C": 0.002, "percent_of_the_largest_component": 0.1}, "equal_relaxation_times": {"1e-10_m3_C": 0.002, "percent_of_the_largest_component": 0.1}}}, "copper_calculated_likewise": {"Hall_coefficient_at_295_K_1e-10_m3_C": {"with_the_phonons'_scattering": {"r²SCAN": -0.399, "PBEsol": -0.389, "RPBE": -0.477}, "equal_mean_free_paths": {"r²SCAN": -0.357, "PBEsol": -0.358, "LAK": -0.35, "HSE06": -0.375}, "equal_relaxation_times": {"r²SCAN": -0.452, "PBEsol": -0.453, "LAK": -0.444, "HSE06": -0.472}}, "transverse_magnetoresistance_at_100_T_nm_percent": {"r²SCAN": 0.027, "PBEsol": 0.027, "LAK": 0.027, "HSE06": 0.028}}, "structure_in_r²SCAN": {"conventional_cell": {"lengths_A": [6.2578, 6.2578, 6.2578], "angles_deg": [90.0, 90.0, 90.0]}, "primitive_vectors_A": [[0.0, 3.1289, 3.1289], [3.1289, 0.0, 3.1289], [3.1289, 3.1289, 0.0]], "fractional_sites": [["Li", 0.0, 0.0, 0.0], ["Li", 0.25, 0.25, 0.25], ["Cu", 0.5, 0.5, 0.5], ["Sn", 0.75, 0.75, 0.75]]}, "run_times": ["r²SCAN relaxation of the crystal, with a search for lower electronic states, in our DFT code (4 atoms): 68 s on 32 vCPUs (Intel Xeon).", "r²SCAN Fermi sheets at 295 K, with their orbits in a magnetic field, in our DFT code (4 atoms): 287 s on 16 vCPUs (AMD EPYC 9755).", "r²SCAN Fermi sheets at 0 K, with their orbits in a magnetic field, in our DFT code, 2 runs (4 atoms): 26 to 29 s each on 16 vCPUs (AMD EPYC 9755, Intel Xeon).", "PBEsol Fermi sheets at 295 K, with their orbits in a magnetic field, in our DFT code (4 atoms): 66 s on 16 vCPUs (Intel Xeon).", "LAK Fermi sheets at 295 K, with their orbits in a magnetic field, in our DFT code (4 atoms): 68 s on 16 vCPUs (Intel Xeon).", "HSE06 Fermi sheets at 295 K, with their orbits in a magnetic field, in our DFT code (4 atoms): 166 s on 16 vCPUs (Intel Xeon).", "r²SCAN with spin–orbit coupling Fermi sheets at 295 K, with their orbits in a magnetic field, in our DFT code (4 atoms): 99 s on 16 vCPUs (Intel Xeon).", "r²SCAN phonons and their Hall coefficient, in our DFT code (4 atoms): 237 s on 32 vCPUs (AMD EPYC).", "PBEsol relaxation of the crystal, with a search for lower electronic states, in our DFT code (4 atoms): 29 s on 32 vCPUs (Intel Xeon).", "PBEsol phonons and their Hall coefficient, in our DFT code (4 atoms): 307 s on 32 vCPUs (Intel Xeon).", "RPBE relaxation of the crystal, with a search for lower electronic states, in our DFT code (4 atoms): 16 s on 32 vCPUs (AMD EPYC).", "RPBE phonons and their Hall coefficient, in our DFT code (4 atoms): 184 s on 32 vCPUs (AMD EPYC)."]}